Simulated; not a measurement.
{"formula": "ScNiRhGa", "space_group": "F-43m", "property": "optical response and colour of a metal", "method": {"name": "r²SCAN", "program": "dft", "known_error": "In our tests on 21 metals, its reflectance near 633 nm missed the measured one by 4 percentage points in the median, but by 19 to 28 in copper, TiN and AuAl₂, and in an earlier test by 38 in VN."}, "notes": ["The spectrum is that of independent particles, without local fields or spin–orbit coupling. The free electrons' damping isn't calculated, but taken as 0.1 eV. The transitions between bands are smeared by 0.1 eV, and their lifetimes, which would smooth peaks and dips, are left out.", "A reflectance is a flat surface's at normal incidence, and the colour is that of its mirror reflection in daylight. They and ε are means over polarisations. The film is free-standing and has that mean ε, and the sunlight is AM1.5G. The sphere is far smaller than the wavelength, and a value for a range is a mean over photon energy. The dip is the lowest clear local minimum from 390 to 750 nm, and its place is only rough.", "These are the figures of the magnetic order that is given, and can change much with that order. The plasma energy and colour can be far off if the moments are false.", "The lowest plasmon is taken as the first energy at which ε₁ rises through zero with an ε₂ under 2, or under 5 if that zero is sharp. The strongest peak of energy loss can lie far higher. Over 8 eV ε₁ often grazes zero, so the plasmon can be many eV wide, and another zero could have counted. Its energy hasn't been tested against measurement."], "caution": "The crystal's structure or ground state is in some doubt; see the notes after the results.", "structure": {"cell": {"a": 6.114}, "sites": [["Sc", "4a", 0, 0, 0], ["Ni", "4c", 0.25, 0.25, 0.25], ["Rh", "4d", 0.75, 0.75, 0.75], ["Ga", "4b", 0.5, 0.5, 0.5]], "relaxed_in": "r²SCAN", "starting_structure": "a calculated one from the Open Quantum Materials Database"}, "values": {"unscreened_plasma_energy_of_free_electrons_eV": 4.93, "lowest_plasmon_eV": 14.6, "interband_onset_eV": null, "reflectance_percent": {"450 nm": 42, "550 nm": 42, "633 nm": 46, "650 nm": 48}, "permittivity_at_633_nm": {"ε1": -0.05, "ε2": 13}, "dip_in_reflectance": {"wavelength_nm": 570, "reflectance_percent": 40}, "interband_ε2": {"0.5 eV": 35, "0.75 eV": 21, "1 eV": 23, "1.25 eV": 18, "1.5 eV": 22, "2 eV": 12, "3 eV": 13, "5 eV": 13}, "plasmonic_quality_−ε1/ε2_at_633_nm": 0.0, "colour_CIELAB": {"L*": 71, "a*": 1, "b*": 0, "C*": 1}, "sunlight_absorbed_by_an_opaque_piece_percent": 46, "daylight_through_a_10_nm_film_percent": 34, "absorption_of_a_small_sphere_in_water_um2_per_um3": {"400 to 700 nm": 16, "700 to 1350 nm": 6.8}, "mean_interband_ε2_from_800_to_2500_nm": 22}, "ground_state": {"method": "r²SCAN", "program": "dft", "energy_above_hull_meV_per_atom": 72, "magnetic_order": "ferromagnetic", "kind_of_order_is_decided_in_this_method": false}, "notes_on_the_results": {"notes": ["The mean ε₁ first rises through zero at 1.33 eV, but with an ε₂ of 19 that is too damped to count as a plasmon. The lowest zero that is sharp, or has little loss, is the plasmon at 14.60 eV.", "Up to 8 eV, the mean ε₂ of the transitions between bands has a local peak of 15 at 4.8 eV. It is already over 1 at 0.3 eV, the lowest energy that is looked at, so no onset is given. A clear window, in which it stays under 1 just above the plasmon, is looked for only where the plasmon lies under 5 eV.", "Between 0.5 and 5 eV, a small sphere of it in water absorbs with its most prominent peak at 3.60 eV, where its cross-section for each volume is 31 μm² per μm³ and ε is 1.3 + 10i. By 5 eV that cross-section has risen further, to 42. The sphere's plasmon needs ε₁ near −3.5 and a small ε₂.", "The remaining notes are on the crystal's structure and ground state.", "The magnetic order is undecided, since the lowest states are too close to rank with confidence. DFT often gives a metal weak moments that the real one lacks, so this one's may not be real."]}, "run_times": {"this_property": ["r²SCAN single point with independent-particle optics (4 atoms, 15×15×15 k-mesh, 65 bands, k·p interpolation between the k-points, spin-polarised): 84 s on 4 vCPUs (AMD EPYC)."]}}